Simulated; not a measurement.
{"formula": "CrMn2Ru3", "space_group": "C2/c", "property": "orbital make-up of the electronic states", "method": {"name": "r²SCAN, with Löwdin's projections of the states", "program": "our DFT code", "known_error": "In our tests on 61 crystals, our DFT code and VASP agreed within 0.05 eV on a centre and 1 point on a share nine times in ten, but another choice of orbitals often changes a share by 10 to 60% of itself, and typically moves a centre by 0.1 eV, or by 0.3 for an early metal's d and 0.7 for a metal's p."}, "notes": ["Our DFT code projects the states on free atoms' orbitals, made orthogonal by Löwdin's method, and our own script averages over energy, so counts and shares are approximate.", "A shell's centre is the mean energy of the middle 80% of its filled states, over all its element's atoms, and its marks are the means around their 10% and 90% points. Its count includes its share of the bonds, so a formally empty shell has one too.", "Energies are from the Fermi level, and states are counted down to −12 eV, or −17 for Cr 3d. A shell may have gaps between its marks, so its centre is a mean and needn't be a level. Weight in a distant band can pull a mark far out, and the centre too.", "Densities of states are of both spins, and are converged to about 5%, except beside narrow peaks and in dips. Those at the Fermi level are averaged over about 0.1 eV, so beside a steep edge they take in its tail.", "The rest of the states lies in shells that aren't named, such as most elements' outer s, or in no orbital, as between the atoms. Most metals' empty p shells aren't projected on, so their neighbours' counts and shares take in part of that weight.", "The remaining notes are on the crystal's structure and ground state.", "r²SCAN puts the magnetic metals Cr, Fe and Co too low in energy beside many of their compounds, so one that has been made can seem unstable, most of all where that element is among its competing phases.", "r²SCAN can give a metal moments that are too large, or that the real one lacks, and can choose the wrong order.", "r²SCAN's large moments on Mn made several metals' volumes over 5% too large in our tests."], "caution": "The crystal's structure or ground state is in some doubt; see the notes after the results.", "values": {"filled_shells": {"Cr 3d": {"electrons_per_atom": 5.0, "centre_eV": -1.99, "lower_mark_eV": -4.4, "upper_mark_eV": -0.4}, "Mn 3d": {"electrons_per_atom": 5.6, "centre_eV": -2.93, "lower_mark_eV": -4.7, "upper_mark_eV": -1.0}, "Ru 4d": {"electrons_per_atom": 7.4, "centre_eV": -2.8, "lower_mark_eV": -4.9, "upper_mark_eV": -0.6}}, "states_at_the_fermi_level_per_eV_per_atom": 1.01, "mean_states_per_eV_per_atom_in_ranges_from_the_fermi_level": {"−1.5 to 0 eV": 1.16, "−0.3 to 0 eV": 0.99, "0 to 0.3 eV": 0.97, "0 to 1.5 eV": 0.86}, "shares_at_the_fermi_level_percent": {"Ru 4d": 53, "Mn 3d": 20, "Cr 3d": 13, "the rest": 13}, "states_at_the_fermi_level_per_eV_per_atom_of_its_element": {"Cr 3d": 0.81, "Mn 3d": 0.6, "Ru 4d": 1.08}}, "structure": {"cell": {"a": 13.351, "b": 5.34, "c": 4.658, "beta": 103.17}, "sites": [["Cr", "4e", 0, 0.1324, 0.25], ["Mn", "8f", 0.1674, 0.378, 0.534], ["Ru", "4e", 0, 0.631, 0.25], ["Ru", "8f", 0.1665, 0.1231, 0.022]], "relaxed_in": "r²SCAN", "starting_structure": "a calculated one from the Alexandria database"}, "ground_state": {"method": "r²SCAN", "program": "our DFT code", "energy_above_hull_meV_per_atom": 126, "magnetic_order": "antiferromagnetic"}, "notes_on_the_results": {"notes": ["Within 1.5 eV of the Fermi level the density of states, per eV and atom and averaged over about 0.1 eV, is highest (1.37) at −1.35 eV. Within 1.5 eV of the Fermi level it is lowest (0.62) at +0.75 eV.", "The remaining notes are on the crystal's structure and ground state.", "Against the structure on which the magnetic orders were first compared, the lowest one's relaxation strains the crystal by up to 1.9% and shifts atoms by up to 0.11 Å."]}, "run_times": {"this_property": ["Our DFT code, r²SCAN single point with density of states (12 atoms, 392 k-points, 2,535-point k-mesh for the density of states, spin-polarised): 7.7 min on 16 vCPUs (Intel Xeon)."]}}